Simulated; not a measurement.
{"formula": "AlMoO4", "space_group": "Cmmm", "property": "relaxed structure and formation energy", "method": {"name": "r²SCAN+U (U = 2.7 eV on Mo)", "program": "dft", "known_error": "On oxides and halides with a U in our tests, it missed measured formation enthalpies by 0.03 eV per atom and volumes by 1% on average. Its competing phases and elements may have used any of our builds. Put on one zero, their energies agreed within 0.13 meV per atom in nine of ten, but about one magnetic run in fifty ended in another state."}, "notes": ["A learned potential took the relaxation's first steps, and DFT finished it. No distortion of lower symmetry was looked for, except any that an order of spins or orbitals brings, so the crystal may be unstable against one.", "The hull is built from a list of measured and predicted phases of these elements, in the same method. Most of those were relaxed by a learned potential and then loosely by DFT, which in a few left the potential's cell as it was.", "The energies of the metals with a U, and of O₂, F₂ and Cl₂, each have a shift that is fitted to measured formation enthalpies.", "A label such as O1 counts that element's sites, in the structure's order.", "The formation energy is relative to fcc Al, Mo's fitted energy and O₂'s fitted energy.", "Its gap is called direct or indirect in the zone of the magnetic cell, which is twice as large as the crystal's primitive cell and folds its bands.", "The gap in r²SCAN+U may be too narrow, but a U on Mo or W can also open a gap in a crystal that is really a metal.", "r²SCAN+U can choose the wrong magnetic order, or give one to a crystal that really has none.", "A U can give moments to a compound with one d electron that really has none, as it does the metal SrVO₃, and VO₂, whose ions really pair."], "caution": "Some of these results are doubtful; see the notes after them.", "values": {"formation_energy_eV_per_atom": -2.551, "energy_above_hull_meV_per_atom": 23, "band_gap_eV": 1.66, "gap_is_direct": false, "least_direct_gap_eV": 1.74, "density_g_per_cm3": 5.17, "volume_Å3_per_atom": 10.0, "magnetic_order": "antiferromagnetic", "kind_of_order_is_decided_in_this_method": true, "net_moment_μB_per_formula_unit": 0.0, "dimensions_of_bonding": 3, "is_polar": false, "nearest_neighbours_Å": {"Al–O": 1.88, "Mo–O": 1.9}, "neighbours": {"Al": "6 O (2 at 1.88 and 4 at 1.93 Å) [AlO₆ octahedron, angles 80 to 100°]", "Mo": "6 O (2 at 1.90 and 4 at 2.00 Å) [MoO₆ octahedron, angles 84 to 96°]", "O1": "1 Mo at 1.90 Å and 2 Al at 1.93 Å", "O2": "1 Al at 1.88 Å and 2 Mo at 2.00 Å"}, "shortest_distances_of_other_pairs_Å": {"Al–Al": 2.96, "Mo–Mo": 2.96, "Al–Mo": 3.48}, "lowest_mixture_of_other_formulas": [{"formula": "Al2Mo3O12", "space_group": "Pbcn", "share_of_atoms": 0.472, "formation_energy_eV_per_atom": -2.366, "structure_is_from": "the Materials Project"}, {"formula": "Al2O3", "space_group": "R-3c", "share_of_atoms": 0.278, "formation_energy_eV_per_atom": -3.397, "structure_is_from": "the Materials Project"}, {"formula": "MoO2", "space_group": "P4_2/mnm", "share_of_atoms": 0.25, "formation_energy_eV_per_atom": -2.052, "structure_is_from": "the Materials Project"}], "energy_above_that_mixture_meV_per_atom": 23}, "structure": {"cell": {"a": 6.29, "b": 6.439, "c": 2.964}, "sites": [["Al", "2a", 0, 0, 0], ["Mo", "2c", 0.5, 0, 0.5], ["O", "4h", 0.1978, 0, 0.5], ["O", "4i", 0, 0.2914, 0]], "relaxed_in": "r²SCAN+U (U = 2.7 eV on Mo)", "before_relaxation": {"source": "a calculated one from the Alexandria database", "space_group": "Cmmm", "cell": {"a": 6.404, "b": 6.698, "c": 2.876}, "sites": [["Al", "2a", 0, 0, 0], ["Mo", "2c", 0.5, 0, 0.5], ["O", "4h", 0.197, 0, 0.5], ["O", "4i", 0, 0.2865, 0]]}}, "notes_on_the_results": {"notes": ["Through its 6 O, Al shares edges with 2 Al, and corners with 8 Mo. Through its 6 O, Mo shares edges with 2 Mo, and corners with 8 Al.", "Another structure of this formula, one from our own calculations in space group C2/m, lies 10 meV per atom above the crystal.", "The relaxed crystal is itself among the listed phases, one built by analogy with a form of AlWO₄.", "Occupations of the d shells' natural orbitals, out of 1 for each spin, with U = 2.7 eV on Mo: Mo, majority 0.96, 0.41, 0.37, 0.36, 0.31 and minority 0.39, 0.36, 0.30, 0.27, 0.17.", "The electrons with a U may settle in several states, and this is the lowest that a search found in this cell.", "A U works against bonds between atoms of Mo or W, and favours moments in their place. In our tests the U stretched the Mo–Mo pairs of four halides 0.6 to 0.7 Å beyond their measured lengths, which r²SCAN alone missed by 0.2 to 0.3. It stretched two other crystals' by 0.2, and left several as they were. In this crystal, atoms of Mo or W have moments, and their polyhedra share edges or faces. Not all such neighbours really bond. But if these do, their moments, their couplings and the gap may be false, and a form with shorter bonds may be more stable. An oxide may also seem much more stable than it is: of 36 with such moments, the U lowered the energy above the hull in 28, and by over 100 meV per atom in 11."]}, "run_times": {"relaxation_and_ground_state": ["The learned potential PET-MAD, first guess at the structure, which DFT may not use (6 atoms): 12 s on 4 vCPUs (Intel Xeon).", "r²SCAN+U single point, 28 runs: from 5 s (6 atoms, 144 k-points, spin-polarised) to 19 s (12 atoms, 300 k-points, spin-polarised) on 4 vCPUs, summing to 4.2 min.", "r²SCAN+U single point, 10 runs (spin-polarised): from 5 s (12 atoms, 224 k-points, light settings) to 11 s (12 atoms, 320 k-points) on 16 vCPUs (AMD EPYC), summing to 75 s.", "r²SCAN+U search for the lowest filling of the orbitals, 2 runs (spin-polarised, light settings): 4 s (12 atoms, 32 k-points) and 13 s (6 atoms, 54 k-points) on 4 vCPUs (AMD EPYC).", "r²SCAN+U relaxation, 10 runs: from 9 s (6 atoms, 144 k-points, spin-polarised, 7 steps) to 14 s (6 atoms, 300 k-points, spin-polarised, 5 steps) on 4 vCPUs (AMD EPYC), summing to 1.9 min.", "r²SCAN+U relaxation, 8 runs (spin-polarised): from 5 s (12 atoms, 160 k-points, 4 steps) to 15 s (12 atoms, 308 k-points, 5 steps) on 16 vCPUs (AMD EPYC), summing to 71 s.", "r²SCAN+U single point with band energies, 3 runs (12 atoms, 320 k-points, spin-polarised): from 6 s (bands at 36 k-points) to 9 s (bands at 111 k-points) on 16 vCPUs (AMD EPYC), summing to 21 s.", "Together these used 71 vCPU-minutes."]}}